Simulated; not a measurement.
{"formula": "CuSCN", "space_group": "P6_3mc", "property": "doping limits", "method": {"name": "r²SCAN supercells of the charged native defects, at one k-point, corrected for their size, and set against HSE06's band edges", "program": "VASP 6.6.1, with our DFT code for the band edges and the permittivity, and pydefect 0.10.1 for the correction", "known_error": "Where two crystals' limits differed by 0.75 eV or more, the one with the lower value had reached the higher measured carrier density in 26 of 26 p-type pairs, mostly against three oxides, and 36 of 47 n-type ones, and in wide gaps the limits can be too hopeful by 0.7 eV or more."}, "notes": ["The limits are from vacancies of Cu, C, N and S; the vacancy of a whole SCN ion; interstitial Cu, C, N and S; the antisites N on Cu, N on C, S on N, S on Cu, S on C, Cu on N, Cu on S, N on S, C on N and C on S. Net charges are in brackets, with any spin. With its electrons paired, each is taken at its usual charges, or, if it has none, at growing charges of both signs, up to one that is too great for it, and beyond 4 only as far as its ions' full charges lead. Unpaired electrons are tried where one of those states has a level for them. A listed state needn't be the defect's stable one anywhere in the gap, and at a high charge may include carriers that the host traps beside it. No molecular ion was calculated as an interstitial. The supercell has 56 atoms, and its images lie 10.0 Å apart. There, at one mean-value k-point, away from Γ, VASP relaxed 85 defect structures with PBEsol, and then, with r²SCAN, each defect's best at each charge that it held. A relaxation stops, often at its first step in the second functional, once it is predicted to gain under 4 meV more in the first or 8 meV in the second, and that gain is counted. One that runs out of steps may have up to 50 meV left. The size correction (after Kumagai and Oba) uses a static permittivity of 4.8 to 6.4 by axis.", "A limit is the Fermi level at which the first of these native defects costs nothing, and says nothing of whether a dopant dissolves or is shallow.", "The remaining notes are on the crystal's structure and ground state.", "r²SCAN puts Cu's and Ag's filled d levels too high, so such a compound's gap is typically 0.6 to 1.1 eV too narrow, and can close."], "caution": "Some of these results are doubtful; see the notes after them.", "values": {"host_band_gap_eV": 3.2, "p_type_limit_above_valence_band_eV": -0.68, "n_type_limit_below_conduction_band_eV": 1.97, "growth_for_these_limits": "the one that needs the least gas"}, "structure": {"cell": {"a": 3.789, "c": 10.915}, "sites": [["Cu", "2b", "1/3", "2/3", 0], ["C", "2b", "1/3", "2/3", 0.2793], ["N", "2b", "1/3", "2/3", 0.1726], ["S", "2b", "1/3", "2/3", 0.4315]], "relaxed_in": "r²SCAN", "starting_structure": "a calculated one from the Materials Project"}, "ground_state": {"method": "r²SCAN", "program": "our DFT code", "energy_above_hull_meV_per_atom": 286, "magnetic_order": "none"}, "notes_on_the_results": {"notes": ["Aligned by the mean electrostatic potential, HSE06's valence-band top lies 0.64 eV below r²SCAN's, and its conduction-band bottom 0.36 eV above r²SCAN's, whose gap is 2.20 eV with the supercell's settings. HSE06 can make a gap this wide too narrow, and both limits too hopeful. In our tests the limits were up to 0.7 eV too hopeful in main-group oxides and nitrides, and the gaps fell shortest in salts, while those of titanates and a tantalate were about right. The chemical potentials are bounded by the crystal's competing phases, calculated in our DFT code with r²SCAN at 0 K, and by N₂ at 1000 K and 1 bar, with free energies from CODATA and the NIST-JANAF tables. Any lower form of its own formula is ignored. These energies put the crystal 282 meV per atom above its competing phases of other formulas, so it is taken as level with them, which narrows the chemical potentials' range or fixes them. No growth is in equilibrium with so unstable a crystal. Its own atoms' chemical potentials are on average 0.28 eV higher than those that are used, and one element's may be many times that, which could shift a limit either way.", "p-type limit: −0.68 eV, counted from the valence-band top into the gap, and so inside the band. Only with the Fermi level there would the SCN vacancy (+) cost nothing. In a gap this wide, the error in that edge leaves it open whether p-type doping is hindered. This is with chemical potentials, counted from the elements at 0 K, of −0.59 eV for Cu, 0.00 eV for C, 0.00 eV for N and 0.00 eV for S, in equilibrium with elemental C, elemental S and solid CuS from our own calculations. By these energies the crystal can't form from N₂ at 1000 K and 1 bar (−1.03 eV for N), so the growth that needs the least of that gas is taken, whether or not it is the best. For p-type doping it is usually the worst.", "In that growth, with the Fermi level at the valence-band top, the formation energies, in the order in which the donors would pin it, are 0.68 eV for the SCN vacancy (+), 0.92 eV for S on N (+), 1.11 eV for N on C (+), 1.41 eV for interstitial Cu (+), 3.98 eV for Cu on N (2+), 2.40 eV for Cu on S (+), 5.86 eV for interstitial C (2+), 3.23 eV for the N vacancy (+), 3.39 eV for Cu on N (+, spin 1/2), 4.01 eV for interstitial N (+), 4.27 eV for N on Cu (+, spin 3/2) and 5.38 eV for interstitial C (+, spin 1/2). Where a defect costs more at a greater charge, by these energies it never takes that charge with the Fermi level in the gap. Around the SCN vacancy (+), its 4 nearest Cu (at first 3.13 to 3.21 Å away) move about 0.6 Å outwards, and its 6 nearest C (at first 3.79 Å away) move by under 0.05 Å on average, counted from where the ion's middle was.", "n-type limit: 1.97 eV, counted from the conduction-band bottom into the gap. With the Fermi level there, the Cu vacancy (−) costs nothing. This is with chemical potentials, counted from the elements at 0 K, of −0.16 eV for Cu, 0.00 eV for C, 0.00 eV for N and −0.42 eV for S, in equilibrium with elemental C, solid CuS from our own calculations and solid Cu₃S₂ (structure by analogy). By these energies the crystal can't form from N₂ at 1000 K and 1 bar (−1.03 eV for N), so the growth that needs the least of that gas is taken, whether or not it is the best. For p-type doping it is usually the worst. The limit depends on how stable solid CuS and solid Cu₃S₂ really are, for which only a predicted structure was used.", "In that growth, with the Fermi level at the conduction-band bottom, the formation energies, in the order in which the acceptors would pin it, are −1.97 eV for the Cu vacancy (−), −1.59 eV for N on S (−), −1.32 eV for N on Cu (2−), −0.98 eV for interstitial N (3−), −0.52 eV for interstitial S (2−), −0.39 eV for C on S (2−), −0.37 eV for the S vacancy (2−), −0.03 eV for interstitial N (2−, spin 1/2), 0.18 eV for the S vacancy (−, spin 1/2), 0.19 eV for C on S (−, spin 1/2), 0.32 eV for interstitial S (−, spin 1/2), 0.43 eV for C on N (−), 1.40 eV for Cu on S (3−), 0.94 eV for Cu on S (2−, spin 1/2), 0.63 eV for Cu on S (−), 1.92 eV for the N vacancy (2−, spin 1/2), 1.00 eV for N on Cu (−, spin 1/2), 2.15 eV for Cu on N (2−), 1.08 eV for interstitial N (−), 1.52 eV for the N vacancy (−, spin 1) and 2.26 eV for Cu on N (−, spin 1/2). Where a defect costs more at a greater charge, by these energies it never takes that charge with the Fermi level in the gap. For the N vacancy (3−), the C vacancy (4−), N on Cu (4−), N on Cu (3−), Cu on N (4−), Cu on N (3−) and a lower form of Cu on S (3−) there is only a rough estimate from PBEsol, by which each would pin the Fermi level later. Around the Cu vacancy (−), its nearest N (at first 1.88 Å away) moves about 0.05 Å outwards.", "The N vacancy (3+), the N vacancy (2+), the S vacancy (2+), the S vacancy (+), interstitial N (3+), interstitial N (2+), interstitial C (4+), interstitial C (3+), N on Cu (2+), S on Cu (3+), S on Cu (+), S on Cu (2+), S on C (2+), S on C (+), Cu on N (4+), Cu on N (3+), Cu on S (3+) and Cu on S (2+) are left out, since each doesn't hold that charge here, and takes electrons from the valence band or from distant atoms. Whether a defect holds a charge was tested only in PBEsol or r²SCAN, so a state that is left out might be held with the Fermi level between r²SCAN's band edge and HSE06's. The p-type limit lies beyond r²SCAN's own band edge, so such a state could pin the Fermi level sooner. A hole or an electron in a wide orbital that is made of a band's own states is taken to move with that band's edge from r²SCAN to HSE06. The formation energies above include that change, which is 1.29 eV for N on Cu (+, spin 3/2) and 0.64 eV for N on Cu (−, spin 1/2)."]}, "run_times": {"this_property": ["Our DFT code, r²SCAN single point (8 atoms, 108 k-points): 6 s on 4 vCPUs (Intel Xeon 6975P-C).", "Our DFT code, HSE06 single point with band energies (8 atoms, 108 k-points, bands at 2 k-points): 28 s on 16 vCPUs (AMD EPYC).", "Our DFT code, r²SCAN single point with band energies (8 atoms, 192 k-points, bands at 4 k-points): 6 s on 4 vCPUs (Intel Xeon 6975P-C).", "Our DFT code, r²SCAN DFPT Γ-point phonons, permittivity and Born charges with their ground state (8 atoms, 147 k-points, further k-points of its own for the field's response): 1.9 min on 4 vCPUs (Intel Xeon Platinum 8259CL).", "pydefect, finite-size charge corrections, 119 runs: 1 to 4 s each on 4 vCPUs, summing to 3.9 min.", "Its runs, timed or not, include those on the perfect crystal, and any on an element, but not those behind its hull of competing phases."]}}